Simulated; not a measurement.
{"formula": "NbOBr2", "space_group": "C2", "property": "band gap under pressure", "method": {"name": "r²SCAN+rVV10, from cells of slightly less and more volume with the shape and atoms relaxed, at 0 K", "program": "dft", "known_error": "In our tests of r²SCAN on nine mostly stiff crystals without moments, the gap's dE/d ln V was on average 1.0 eV from the measured one and its dE/dP 7 meV per GPa, though a soft crystal's error per GPa can be many times that."}, "notes": ["Its molecules, chains or layers are only weakly bound to one another, so the modulus, and any slope per GPa, is rough."], "caution": "Some of these results are doubtful; see the notes after them.", "structure": {"cell": {"a": 13.946, "b": 3.874, "c": 7.015, "beta": 105.41}, "sites": [["Nb", "4c", 0.0004, 0, 0.2858], ["O", "4c", 0.001, 0.5308, 0.2789], ["Br", "4c", 0.1323, 0.0418, 0.0688], ["Br", "4c", 0.1557, 0.0362, 0.584]], "relaxed_in": "r²SCAN+rVV10", "starting_structure": "a calculated one from the Materials Project"}, "values": {"gap_slope_with_pressure_meV_per_GPa": -27.0, "gap_slope_with_log_volume_eV": 0.65, "least_direct_gap_slope_with_log_volume_eV": 1.01, "hydrostatic_bulk_modulus_GPa": 24.2}, "ground_state": {"method": "r²SCAN+rVV10", "program": "dft", "energy_above_hull_meV_per_atom": 0, "band_gap_eV": 1.07, "magnetic_order": "none"}, "notes_on_the_results": {"notes": ["With 2% less and more volume (steps of 0.02 in ln V), and the shape and atoms relaxed, the pressure changes by +0.54 and −0.43 GPa, which is a bulk modulus of 24.2 GPa. Each 1% of volume changes a by 0.77%, b by 0.10% and c by 0.10%, and the angles too.", "The r²SCAN+rVV10 gap changes by −13 meV when squeezed and by +13 meV when stretched, so dE/d ln V is 0.65 eV and dE/dP is −27.0 meV per GPa.", "The least direct gap changes by −21 meV when squeezed and by +19 meV when stretched, so its dE/d ln V is 1.01 eV and its dE/dP is −41.8 meV per GPa.", "A slope of under 1 eV in the volume is within the method's error, so even its sign is unsure.", "The remaining notes are on the crystal's structure and ground state.", "At its size, the gap in r²SCAN+rVV10 is typically 20 to 40% too narrow, by our tests, and can be under half the real one."]}, "run_times": {"this_property": ["r²SCAN+rVV10 relaxation in a fixed cell, 9 runs (8 atoms, 240 k-points): from 10 s (1 step) to 21 s (6 steps) on 16 vCPUs (AMD EPYC), summing to 2.4 min.", "r²SCAN+rVV10 single point with band energies, 3 runs (8 atoms, 60 k-points): from 15 s to 17 s (both of those: bands at 63 k-points) on 4 vCPUs (AMD EPYC), summing to 48 s.", "Together these used 41 vCPU-minutes."]}}